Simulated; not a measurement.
{"formula": "Rb3Np2ZrSe6", "space_group": "C2/m", "property": "orbital make-up of the electronic states", "method": {"name": "r²SCAN+rVV10, with Löwdin's projections of the states", "program": "our DFT code", "known_error": "In our tests on 61 crystals, our DFT code and VASP agreed within 0.05 eV on a centre and 1 point on a share nine times in ten, but another choice of orbitals often changes a share by 10 to 60% of itself, and typically moves a centre by 0.1 eV, or by 0.3 for an early metal's d and 0.7 for a metal's p."}, "notes": ["Our DFT code projects the states on free atoms' orbitals, made orthogonal by Löwdin's method, and our own script averages over energy, so counts and shares are approximate.", "A shell's centre is the mean energy of the middle 80% of its filled states, over all its element's atoms, and its marks are the means around their 10% and 90% points. Its count includes its share of the bonds, so a formally empty shell has one too.", "Energies are from the Fermi level, and states are counted down to −12 eV, or −17 for Rb 4p, Np 6d, Zr 4d and Se 4p. A shell may have gaps between its marks, so its centre is a mean and needn't be a level. Weight in a distant band can pull a mark far out, and the centre too.", "In reality the 5f states of Np are much changed by spin–orbit coupling and by correlation, which are left out, so their figures are only a rough guide.", "Densities of states are of both spins, and are converged to about 5%, except beside narrow peaks and in dips. Those at the Fermi level are averaged over about 0.1 eV, so beside a steep edge they take in its tail.", "The empty d shell of Rb isn't projected on, though those of Ca, Sr and Ba are. So the other atoms' figures take in part of that weight, and can read up to about a fifth higher than they would beside one of those three.", "The rest of the states lies in shells that aren't named, such as most elements' outer s, or in no orbital, as between the atoms. Most metals' empty p shells aren't projected on, so their neighbours' counts and shares take in part of that weight.", "The d shell of Np is wide enough to take in part of the neighbours' states, so its weight in the filled states and at the Fermi level can be too high.", "These states are calculated without spin–orbit coupling, which would split Rb 4p and Se 4p.", "The remaining notes are on the crystal's structure and ground state.", "A partly filled 5f shell has several states in r²SCAN, and a calculation can end in one that is up to 0.1 eV per atom above the lowest, with another gap and another ranking of the magnetic orders. In our tests, r²SCAN's volumes for metals with moments on uranium, plutonium or americium ran from 6% too small to 15% too large.", "The ground state's moments on neptunium are the spins alone, without the orbital moments that spin–orbit coupling brings. The real moments on neptunium, and their order, may be quite different, and in many such metals they vanish.", "DFT can miss strong correlation in the 5f bands of neptunium, so the real states at the Fermi level may be quite different.", "r²SCAN+rVV10 can give a metal moments that are too large, or that the real one lacks, and can choose the wrong order."], "caution": "The crystal's structure or ground state is in some doubt; see the notes after the results.", "values": {"filled_shells": {"Rb 4p": {"electrons_per_atom": 6.0, "centre_eV": -12.54, "lower_mark_eV": -13.0, "upper_mark_eV": -12.3}, "Np 6d": {"electrons_per_atom": 2.0, "centre_eV": null, "lower_mark_eV": null, "upper_mark_eV": -2.4}, "Np 5f": {"electrons_per_atom": 4.2, "centre_eV": -1.19, "lower_mark_eV": -2.4, "upper_mark_eV": -0.9}, "Zr 4d": {"electrons_per_atom": 2.7, "centre_eV": null, "lower_mark_eV": null, "upper_mark_eV": -0.1}, "Se 4p": {"electrons_per_atom": 4.8, "centre_eV": -3.62, "lower_mark_eV": -4.8, "upper_mark_eV": -2.7}}, "states_at_the_fermi_level_per_eV_per_atom": 0.25, "mean_states_per_eV_per_atom_in_ranges_from_the_fermi_level": {"−1.5 to 0 eV": 0.5, "−0.3 to 0 eV": 0.24, "0 to 0.3 eV": 0.18, "0 to 1.5 eV": 0.68}, "shares_at_the_fermi_level_percent": {"Zr 4d": 54, "Np 6d": 15, "Np 5f": 15, "Se 4p": 10, "the rest": 7}, "states_at_the_fermi_level_per_eV_per_atom_of_its_element": {"Np 6d": 0.23, "Np 5f": 0.22, "Zr 4d": 1.62, "Se 4p": 0.049}}, "structure": {"cell": {"a": 7.31, "b": 12.53, "c": 8.269, "beta": 106.65}, "sites": [["Rb", "2a", 0, 0, 0], ["Rb", "4g", 0, 0.3303, 0], ["Np", "4h", 0, 0.1702, 0.5], ["Zr", "2d", 0, 0.5, 0.5], ["Se", "4i", 0.2523, 0, 0.6971], ["Se", "8j", 0.2274, 0.3414, 0.7002]], "relaxed_in": "r²SCAN+rVV10", "starting_structure": "a calculated one from the Alexandria database"}, "ground_state": {"method": "r²SCAN+rVV10", "program": "our DFT code", "energy_above_hull_meV_per_atom": 30, "magnetic_order": "ferromagnetic", "kind_of_order_is_decided_in_this_method": false}, "notes_on_the_results": {"notes": ["Part of Np 6d lies far down, among the s bands, which pull its lower mark down to −13.7 eV, and can pull its centre too, which comes out at −4.99 eV, so neither is given as a value.", "Part of Zr 4d lies far down, among the s bands, which pull its lower mark down to −8.1 eV, and can pull its centre too, which comes out at −3.32 eV, so neither is given as a value.", "Within 1.5 eV of the Fermi level the density of states, per eV and atom and averaged over about 0.1 eV, is highest (1.76) at −1.20 eV. It stays above half of that from −1.33 to −0.98 eV. Unaveraged, it is under 0.002, as in a gap or a very light band, from about −2.22 to −1.37 eV.", "The remaining notes are on the crystal's structure and ground state.", "The magnetic order is undecided, since the lowest states are too close to rank with confidence."]}, "run_times": {"this_property": ["Our DFT code, r²SCAN+rVV10 single point with density of states (12 atoms, 180 k-points, 1,089-point k-mesh for the density of states, spin-polarised): 8.7 min on 16 vCPUs (Intel Xeon)."]}}